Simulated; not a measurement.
{"formula": "BaAg6Au6", "space_group": "Immm", "property": "electric field gradients and quadrupole couplings", "method": {"name": "r²SCAN", "program": "dft", "known_error": "These runs use's own PAW data, which differ from the ground state's."}, "notes": ["The gradients are for atoms at rest. Vzz is the tensor's principal value of largest size. A coupling is the size of eQVzz/h, for the isotope's tabulated quadrupole moment Q (Stone, IAEA, INDC(NDS)-0833, 2021). A site's number counts its element's sites in the structure's order.", "Spin–orbit coupling is left out, which can move the gradients at and beside Au. In our tests it moved some heavy elements' by next to nothing, and Bi's in Bi₂Se₃ by over half."], "caution": "Some of these results are doubtful; see the notes after them.", "values": {"sites": {"Ba": {"Vzz_1e21_V_per_m2": 2.38, "asymmetry": 0.07, "isotope": "137Ba", "quadrupole_coupling_size_MHz": 13.6, "highest_NQR_line_MHz": 6.78}, "Ag1": {"Vzz_1e21_V_per_m2": -5.95, "asymmetry": 0.98}, "Ag2": {"Vzz_1e21_V_per_m2": -10.2, "asymmetry": 0.0}, "Ag3": {"Vzz_1e21_V_per_m2": 5.44, "asymmetry": 0.85}, "Au1": {"Vzz_1e21_V_per_m2": -25.3, "asymmetry": 0.26, "Vzz_axis": "along b", "isotope": "197Au", "quadrupole_coupling_size_MHz": 335, "highest_NQR_line_MHz": 169}, "Au2": {"Vzz_1e21_V_per_m2": -22.6, "asymmetry": 0.85, "Vzz_axis": "at 26° to its shortest bond (to Au)", "isotope": "197Au", "quadrupole_coupling_size_MHz": 299, "highest_NQR_line_MHz": 167}}}, "structure": {"cell": {"a": 5.537, "b": 9.617, "c": 9.663}, "sites": [["Ba", "2a", 0, 0, 0], ["Ag", "4g", 0, 0.3566, 0], ["Ag", "4h", 0, 0.2711, 0.5], ["Ag", "4i", 0, 0, 0.357], ["Au", "4j", 0.5, 0, 0.2237], ["Au", "8k", 0.25, 0.25, 0.25]], "relaxed_in": "r²SCAN", "starting_structure": "a calculated one from the Alexandria database"}, "ground_state": {"method": "r²SCAN", "program": "dft", "energy_above_hull_meV_per_atom": 28, "magnetic_order": "none"}, "notes_on_the_results": {"notes": ["By Löwdin's projections in the DFT code, Au1's d orbitals hold 9.75 electrons, and dxy + dx²−y² − (dxz + dyz)/2 − dz² is +0.04, with z along the axis of Vzz; Au2's d orbitals hold 9.75 electrons, and dxy + dx²−y² − (dxz + dyz)/2 − dz² is +0.04, with z along the axis of Vzz. These counts move charge from anions to cations, so they compare only between sites with like neighbours, and to about 0.03 electron. A positive imbalance makes Vzz more positive, but uneven p orbitals, which aren't counted, often outweigh it.", "The gradient at Au1 and Au2 is less sure than the known error says. Those of linear gold(I) were 11 to 38% too small, and those of square-planar gold(III) up to 1.9 mm/s off, most of all where the measured one is near zero.", "At Ba, Ag1, Ag2 and Ag3, a coarser mesh of k-points may change the gradient by up to a quarter, or by 0.04 × 10²¹ V/m² where it is small.", "Where the asymmetry is near 1, Vzz's sign and axis say little."]}, "run_times": {"this_property": ["r²SCAN single point with electric field gradients (13 atoms, 768 k-points): 78 s on 4 vCPUs (Intel Xeon).", "r²SCAN single point with electric field gradients on a coarser k-mesh as a check (13 atoms, 375 k-points): 84 s on 4 vCPUs (Intel Xeon).", "r²SCAN single point (13 atoms, 375 k-points): 21 s on 16 vCPUs (AMD EPYC).", "Together these used 16 vCPU-minutes."]}}